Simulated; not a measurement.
{"material": "amorphous Ga₇₄Al₂₆ oxide", "family": "amorphous oxide semiconductors", "design": {"base": "Ga", "second": "Al", "second_percent": 26, "third": null, "third_percent": 0, "fourth": null, "fourth_percent": 0}, "nominal_atomic_percent": {"Al": 10.4, "Ga": 29.6, "O": 60.0}, "method": "One cell of this glass, which learned potentials quenched from the melt and DFT then relaxed. One cell's values scatter about the glass's. Springs kept the hot anions from pairing. So fast a quench leaves more disorder than a real glass has, and the composition may really crystallise or unmix. VASP then calculated the cells in r²SCAN+rVV10 at one k-point, without spin. A cell counts as relaxed if no force is over 0.15 eV/Å. A learned potential proposes how the ions follow a strain or a field, and directions in which it slides are pinned. That can leave one cell's modulus a fifth too high. The moduli are Voigt's averages, an upper bound. Neighbours are counted within 1.32 times the cation's usual distance to its three nearest anions, and their means are over the cations. The mean bond length averages each kind of bond's median. The formation energy is from the elements' crystals and molecules, whose runs had their own cutoff and k-meshes, with no correction. The electrons' responses are plain r²SCAN's. The spectrum is of independent electrons on a finer mesh, with the empty bands raised by HSE06's shift. Tauc's line is fitted where α is 30,000 to 200,000 per cm, and no gap is given where it ends well below the cells' lowest transitions. The index is at 633 nm, from ε∞ in a finite field, with that spectrum's dispersion.", "check_against_measurements": {"summary": "Against measurements on dense films and bulk glasses of oxides and oxynitrides, this method's mean error, and its root-mean-square error in a change, were: density 1% low and 5% (45 cases); Young's modulus 18% low and 21% (29 cases); index 1% high and 3% (34 cases); dielectric constant κ 3% low and 37% (76 cases); Tauc gap 13% low and 23% (31 cases, and 1 with no value). Over amorphous materials of all sorts, they were 1% high and 2% for 50 bond lengths, and 1% high and 13% for 53 coordination numbers. No formation energy or thermal conductivity was compared.", "properties": {"density": {"bar": "met", "least_change_taken_as_resolved": "12%"}, "Young's modulus": {"bar": "missed, with an error in a change of 21% (23% among films), against a bar of 11% and 64% for predicting no change", "least_change_taken_as_resolved": "26%"}, "refractive index": {"bar": "missed, with an error in a change of 4.1% among films, against a bar of 3.5% and 19% for predicting no change", "least_change_taken_as_resolved": "7%"}, "dielectric constant κ": {"bar": "missed, with an error in a change of 37% (45% among films), against a bar of 15% and 90% for predicting no change", "least_change_taken_as_resolved": "57%"}, "mean bond length": {"bar": "missed, with an error in a change of 2.7% among films, against a bar of 2% and 22% for predicting no change", "least_change_taken_as_resolved": "4%"}, "mean coordination number": {"bar": "missed, with an error in a change of 13% (15% among films), against a bar of 10% and 69% for predicting no change", "least_change_taken_as_resolved": "17%"}}}, "atoms_in_the_cell": {"Al": 10, "Ga": 30, "O": 60}, "density_g_per_cm3": 4.821, "youngs_modulus_gpa": 132.405, "mean_coordination": 4.625, "mean_bond_length_angstrom": 1.872, "formation_energy_ev_per_atom": -2.303, "bulk_modulus_gpa": 110.645, "shear_modulus_gpa": 50.903, "failures": [], "structure_from_the_learned_potential": {"cubic_cell_side_angstrom": 10.486, "positions_angstrom": {"Al": [[5.68, 3.595, 4.166], [4.385, 3.315, 0.022], [1.025, 0.246, 10.375], [9.33, 2.22, 7.303], [9.558, 7.213, 4.932], [6.408, 3.226, 7.167], [1.418, 3.055, 9.513], [1.879, 10.231, 7.191], [5.806, 5.719, 9.03], [0.764, 4.155, 6.763]], "Ga": [[3.695, 2.003, 2.941], [9.564, 9.764, 5.706], [10.485, 4.765, 3.601], [3.747, 4.67, 5.536], [8.409, 6.499, 0.27], [2.832, 8.294, 0.998], [8.376, 7.67, 7.964], [5.305, 6.326, 1.299], [8.406, 0.14, 9.911], [3.384, 7.96, 8.827], [0.77, 1.509, 4.647], [5.074, 0.172, 6.992], [1.686, 7.035, 6.488], [1.771, 10.058, 2.924], [7.87, 9.215, 2.69], [10.038, 1.748, 1.674], [0.684, 6.17, 9.594], [7.661, 4.142, 2.19], [8.44, 4.614, 5.437], [4.95, 9.464, 3.886], [3.686, 2.585, 7.44], [5.424, 7.505, 6.92], [10.243, 7.448, 2.006], [6.108, 8.95, 9.858], [7.492, 3.063, 10.0], [1.84, 4.25, 1.64], [7.23, 1.035, 4.888], [2.422, 7.146, 3.724], [6.406, 6.749, 4.129], [6.443, 1.307, 1.715]], "O": [[6.657, 5.835, 2.453], [1.57, 4.611, 10.324], [8.442, 1.747, 8.903], [3.291, 0.78, 6.936], [6.218, 3.056, 2.626], [3.765, 7.025, 2.028], [5.838, 2.322, 0.17], [0.467, 3.287, 2.531], [3.98, 3.259, 4.244], [6.554, 4.111, 8.752], [0.918, 1.975, 0.299], [4.877, 0.623, 2.635], [3.192, 2.798, 9.218], [1.129, 5.781, 7.729], [9.318, 6.655, 9.118], [4.814, 4.004, 6.916], [7.929, 6.383, 5.222], [9.479, 8.146, 6.61], [9.863, 0.007, 0.51], [1.951, 7.544, 9.964], [0.869, 7.608, 4.961], [5.363, 7.893, 5.207], [0.245, 3.163, 8.197], [2.218, 10.117, 1.061], [4.377, 6.541, 8.162], [10.457, 2.608, 5.827], [0.048, 0.589, 3.129], [3.354, 3.136, 1.491], [8.304, 2.278, 1.204], [8.218, 3.591, 6.928], [8.966, 8.836, 4.202], [8.642, 8.131, 1.382], [10.309, 5.134, 5.521], [6.597, 2.692, 5.335], [1.757, 5.421, 3.072], [6.885, 10.272, 0.529], [6.229, 8.417, 2.967], [5.524, 5.215, 4.748], [7.963, 4.682, 0.461], [10.273, 6.118, 0.791], [3.154, 9.001, 3.797], [2.401, 3.629, 6.428], [1.344, 8.2, 2.371], [8.672, 3.934, 3.725], [4.819, 5.054, 10.478], [3.028, 6.331, 5.376], [2.376, 1.128, 3.828], [1.13, 0.123, 8.68], [5.724, 0.016, 5.281], [2.46, 8.537, 7.311], [5.239, 9.105, 7.961], [6.469, 7.037, 10.336], [0.782, 10.445, 5.81], [9.641, 6.394, 3.339], [4.285, 8.7, 10.288], [6.847, 6.661, 7.737], [7.583, 0.526, 3.144], [5.6, 1.729, 7.727], [7.793, 9.184, 8.89], [8.56, 0.752, 6.2]]}}, "structure_relaxed_by_dft": {"cubic_cell_side_angstrom": 10.459, "positions_angstrom": {"Al": [[5.644, 3.616, 4.124], [4.384, 3.292, 0.019], [1.038, 0.247, 10.361], [9.321, 2.196, 7.304], [9.512, 7.166, 4.919], [6.398, 3.243, 7.148], [1.431, 3.047, 9.5], [1.861, 10.226, 7.17], [5.768, 5.696, 9.009], [0.75, 4.158, 6.767]], "Ga": [[3.685, 1.971, 2.935], [9.529, 9.735, 5.639], [0.014, 4.739, 3.61], [3.713, 4.681, 5.497], [8.379, 6.467, 0.272], [2.83, 8.28, 1.018], [8.342, 7.637, 7.93], [5.307, 6.304, 1.312], [8.413, 0.109, 9.892], [3.368, 7.96, 8.811], [0.76, 1.54, 4.632], [5.053, 0.168, 6.966], [1.636, 7.04, 6.485], [1.74, 10.022, 2.941], [7.839, 9.213, 2.617], [10.021, 1.731, 1.692], [0.685, 6.152, 9.591], [7.68, 4.109, 2.167], [8.413, 4.546, 5.425], [4.945, 9.446, 3.867], [3.69, 2.599, 7.398], [5.379, 7.467, 6.892], [10.209, 7.42, 2.005], [6.092, 8.923, 9.843], [7.486, 3.037, 9.953], [1.86, 4.238, 1.653], [7.222, 1.08, 4.876], [2.432, 7.137, 3.731], [6.409, 6.755, 4.089], [6.426, 1.304, 1.707]], "O": [[6.721, 5.828, 2.415], [1.605, 4.6, 10.307], [8.44, 1.715, 8.885], [3.273, 0.788, 6.905], [6.19, 3.061, 2.596], [3.753, 6.987, 2.043], [5.828, 2.282, 0.15], [0.513, 3.235, 2.574], [3.972, 3.196, 4.27], [6.512, 4.095, 8.735], [0.917, 1.975, 0.312], [4.864, 0.592, 2.607], [3.196, 2.782, 9.192], [1.112, 5.766, 7.726], [9.303, 6.653, 9.101], [4.817, 4.043, 6.874], [7.887, 6.324, 5.216], [9.445, 8.116, 6.572], [9.863, 10.433, 0.534], [1.929, 7.548, 9.955], [0.845, 7.598, 4.93], [5.395, 7.921, 5.188], [0.25, 3.156, 8.199], [2.227, 10.114, 1.079], [4.335, 6.516, 8.158], [10.42, 2.628, 5.828], [0.018, 0.566, 3.151], [3.368, 3.116, 1.492], [8.296, 2.266, 1.202], [8.211, 3.574, 6.96], [8.903, 8.784, 4.16], [8.625, 8.101, 1.339], [10.273, 5.142, 5.526], [6.623, 2.779, 5.301], [1.776, 5.393, 3.109], [6.906, 10.213, 0.574], [6.198, 8.39, 2.907], [5.411, 5.255, 4.608], [7.964, 4.646, 0.425], [10.251, 6.055, 0.814], [3.147, 8.982, 3.801], [2.381, 3.631, 6.402], [1.338, 8.176, 2.366], [8.684, 3.877, 3.709], [4.807, 5.029, 0.008], [3.025, 6.366, 5.406], [2.36, 1.119, 3.831], [1.115, 0.153, 8.661], [5.7, 0.073, 5.244], [2.423, 8.538, 7.301], [5.194, 9.075, 7.945], [6.44, 7.012, 10.303], [0.768, 10.434, 5.795], [9.601, 6.353, 3.329], [4.277, 8.691, 10.287], [6.808, 6.627, 7.719], [7.569, 0.546, 3.136], [5.596, 1.74, 7.677], [7.758, 9.164, 8.848], [8.541, 0.761, 6.187]]}}, "run_times": ["melt and quench on the learned potential PET-MAD-S 1.6 (with VASP's single points, to correct its pressure), 6 runs (100 atoms): 1,933 to 3,577 s each on 16 vCPUs (AMD EPYC, Intel Xeon).", "r²SCAN+rVV10 relaxation in VASP, 6 runs (100 atoms): 497 to 1,287 s each on 16 vCPUs (AMD EPYC, Intel Xeon).", "r²SCAN response to a field in VASP, 4 runs (100 atoms): 1,403 to 2,551 s each on 16 vCPUs (AMD EPYC, Intel Xeon).", "r²SCAN+rVV10 force constants in VASP, 4 runs (100 atoms): 975 to 3,119 s each on 16 vCPUs (AMD EPYC).", "r²SCAN+rVV10 elastic constants in VASP, 6 runs (100 atoms): 1,065 to 3,089 s each on 16 vCPUs (AMD EPYC, Intel Xeon).", "HSE06 levels in VASP, 4 runs (100 atoms): 212 to 297 s each on 16 vCPUs (AMD EPYC).", "r²SCAN optical spectrum in VASP, 4 runs (100 atoms): 1,276 to 2,328 s each on 16 vCPUs (AMD EPYC)."]}